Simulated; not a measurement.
{"formula": "La2CoO5", "space_group": "Pnma", "property": "electric field gradients and quadrupole couplings", "method": {"name": "r²SCAN+U (U = 2.3 eV on Co)", "program": "dft", "known_error": "In our tests on 74 crystals, none a known magnet or with a U, 83 quadrupole couplings lay typically 10% from the measured ones, but small ones can be far off, and in four salts with nearly degenerate d orbitals Fe's Mössbauer splittings were mostly 1.6 to 3 times too large."}, "notes": ["The gradients are for atoms at rest. Vzz is the tensor's principal value of largest size. A coupling is the size of eQVzz/h, for the isotope's tabulated quadrupole moment Q (Stone, IAEA, INDC(NDS)-0833, 2021). A site's number counts its element's sites in the structure's order.", "The gradients are those of the magnetic state, whose order, uneven filling of the orbitals or slight distortion can give a site a gradient or an asymmetry that the structure's symmetry forbids. Where it makes a site's atoms differ, the largest is given. An NQR line leaves out the hyperfine field of that order, which would split it.", "The remaining notes are on the crystal's structure and ground state.", "r²SCAN+U can choose the wrong magnetic order, or give one to a crystal that really has none."], "caution": "Some of these results are doubtful; see the notes after them.", "values": {"sites": {"La1": {"Vzz_1e21_V_per_m2": 18.3, "asymmetry": 0.4, "isotope": "139La", "quadrupole_coupling_size_MHz": 91.2, "highest_NQR_line_MHz": 19.2}, "La2": {"Vzz_1e21_V_per_m2": 4.93, "asymmetry": 0.43, "isotope": "139La", "quadrupole_coupling_size_MHz": 24.6, "highest_NQR_line_MHz": 5.17}, "Co": {"Vzz_1e21_V_per_m2": -9.7, "asymmetry": 0.92, "Vzz_axis": "along a", "isotope": "59Co", "quadrupole_coupling_size_MHz": 98.5, "highest_NQR_line_MHz": 19.2}, "O1": {"Vzz_1e21_V_per_m2": 7.09, "asymmetry": 0.69, "isotope": "17O", "quadrupole_coupling_size_MHz": 4.39, "highest_NQR_line_MHz": 1.22}, "O2": {"Vzz_1e21_V_per_m2": 6.38, "asymmetry": 0.44, "isotope": "17O", "quadrupole_coupling_size_MHz": 3.95, "highest_NQR_line_MHz": 1.14}, "O3": {"Vzz_1e21_V_per_m2": 15.9, "asymmetry": 0.27, "isotope": "17O", "quadrupole_coupling_size_MHz": 9.81, "highest_NQR_line_MHz": 2.9}, "O4": {"Vzz_1e21_V_per_m2": 7.85, "asymmetry": 0.53, "isotope": "17O", "quadrupole_coupling_size_MHz": 4.86, "highest_NQR_line_MHz": 1.39}, "O5": {"Vzz_1e21_V_per_m2": -0.43, "asymmetry": 0.13, "isotope": "17O", "quadrupole_coupling_size_MHz": 0.269, "highest_NQR_line_MHz": 0.08}}}, "structure": {"cell": {"a": 10.848, "b": 4.001, "c": 11.092}, "sites": [["La", "4c", 0.0726, 0.25, 0.2135], ["La", "4c", 0.1376, 0.25, 0.5653], ["Co", "4c", 0.2121, 0.25, 0.8661], ["O", "4c", 0.0554, 0.25, 0.7972], ["O", "4c", 0.2118, 0.25, 0.0241], ["O", "4c", 0.2521, 0.25, 0.3676], ["O", "4c", 0.2975, 0.25, 0.7269], ["O", "4c", 0.4814, 0.25, 0.0949]], "relaxed_in": "r²SCAN+U (U = 2.3 eV on Co)", "starting_structure": "a guess, made by putting other elements into a known structure and scaling its cell"}, "ground_state": {"method": "r²SCAN+U", "program": "dft", "energy_above_hull_meV_per_atom": 94, "magnetic_order": "antiferromagnetic", "kind_of_order_is_decided_in_this_method": false}, "notes_on_the_results": {"notes": ["By Löwdin's projections, Co's d orbitals hold 6.96 electrons, and dxy + dx²−y² − (dxz + dyz)/2 − dz² is −0.42, with z along the axis of Vzz. These counts move charge from anions to cations, so they compare only between sites with like neighbours, and to about 0.03 electron. A positive imbalance makes Vzz more positive, but uneven p orbitals, which aren't counted, often outweigh it.", "At La1, La2, O1, O2, O3, O4 and O5, a coarser mesh of k-points may change the gradient by up to a quarter, or by 0.04 × 10²¹ V/m² where it is small.", "Where the asymmetry is near 1, Vzz's sign and axis say little.", "The remaining notes are on the crystal's structure and ground state.", "The magnetic order is undecided, since the lowest states are too close to rank with confidence.", "The electrons with a U may settle in several states, and this is the lowest that a search found in this cell.", "The crystal comes out as a metal with its U, which suits insulators: a U favours moments, and an order of charges or orbitals that would open a gap can be missed."]}, "run_times": {"this_property": ["r²SCAN+U single point with electric field gradients, 2 runs (32 atoms, spin-polarised): 2.1 min (108 k-points) and 3.8 min (224 k-points) on 16 vCPUs.", "r²SCAN+U single point (32 atoms, 192 k-points, spin-polarised): 2.7 min on 16 vCPUs (AMD EPYC).", "Together these used 2.3 vCPU-hours."]}}